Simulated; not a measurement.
{"formula": "Ba2FeF6", "space_group": "Cmce", "property": "magnetic ground state among collinear orders", "method": {"name": "r²SCAN+U (U = 2.5 eV on Fe)", "program": "dft", "known_error": "On oxides and halides with a U in our tests, it told rightly whether a magnet has a net moment or is an antiferromagnet in 158 of 184, missed measured ordered moments by 0.3 μB on average, and gave an order to 10 of 11 that really have none. Its competing phases and elements may have used any of our builds. Put on one zero, their energies agreed within 0.13 meV per atom in nine of ten, but about one magnetic run in fifty ended in another state."}, "notes": ["The moments are spins alone, and a site's is that within a sphere whose radius is about 0.4 of its atom's shortest bond.", "A label such as F2 counts that element's sites, in the structure's order.", "In our tests on five chlorides and bromides, the gap in r²SCAN with a U was up to 1.5 eV too narrow. We have tested no fluoride, whose gap may be several eV too narrow."], "caution": "Some of these results are doubtful; see the notes after them.", "structure": {"cell": {"a": 17.39, "b": 6.111, "c": 6.108}, "sites": [["Ba", "8d", 0.3395, 0, 0], ["Fe", "4a", 0, 0, 0], ["F", "8e", 0.25, 0.2454, 0.25], ["F", "16g", 0.0793, 0.1616, 0.838]], "relaxed_in": "r²SCAN+U (U = 2.5 eV on Fe)", "starting_structure": "a calculated one from the Open Quantum Materials Database"}, "values": {"magnetic_order": "ferromagnetic", "kind_of_order_is_decided_in_this_method": false, "net_moment_μB_per_formula_unit": 4.0, "magnetisation_T": 0.29, "site_moments_μB": {"Fe": 3.44, "F2": 0.05}, "list_of_orders": [{"order": "spins opposed in half of the Fe–Fe pairs at 4.32 Å, all at 6.11 Å and half at 9.22 Å", "energy_meV_per_magnetic_atom": -0.1}, {"order": "spins opposed in all of the Fe–Fe pairs at 4.32 Å, none at 6.11 Å and all at 9.22 Å", "energy_meV_per_magnetic_atom": -0.1}, {"order": "spins opposed in all of the Fe–Fe pairs at 4.32 Å, none at 6.11 Å and none at 9.22 Å", "energy_meV_per_magnetic_atom": -0.1}, {"order": "spins opposed in half of the Fe–Fe pairs at 4.32 Å, half at 6.11 Å and none at 9.22 Å", "energy_meV_per_magnetic_atom": -0.1}, {"order": "parallel spins", "energy_meV_per_magnetic_atom": 0}]}, "measured": ["Measured on Ba2FeF6 (I4/mmm): ordered moment 3.46 μB (for Fe, 4.2 K)."], "ground_state": {"method": "r²SCAN+U", "program": "dft", "energy_above_hull_meV_per_atom": 49}, "notes_on_the_results": {"notes": ["By their coarse meshes of k-points, the list's energies can be several meV off.", "The lowest orders that were compared lie within 1 meV per magnetic atom of each other, so in this method the crystal would order only below about 10 K, if at all, unless other pairs of spins couple more strongly.", "The magnetic order is undecided, since the lowest states are too close to rank with confidence. One of them has opposed spins and no net moment, and the values are for another.", "No state is clearly lower than this one, of those found from nine collinear starts. The list's distances and energies, per Fe, are from rougher runs with fewer k-points, on the structure relaxed from parallel spins. With the two compared states relaxed and with the full k-points, the lowest of them lies 0.1 meV per Fe below this state, which is too little to count. The list leaves out further states, from −0.1 up.", "The electrons with a U may settle in several states, and this is the lowest that a search found in this cell."]}}